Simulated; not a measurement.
{"formula": "Li3Cd2RuO6", "space_group": "C2/m", "property": "magnetic ground state among collinear orders", "method": {"name": "r²SCAN", "program": "dft", "known_error": "On insulators without a U in our tests, it told rightly whether a magnet has a net moment or is an antiferromagnet in 124 of 135, missed measured ordered moments by 0.4 μB on average, and gave an order to 9 of 22 that really have none. Its competing phases and elements may have used any of our builds. Put on one zero, their energies agreed within 0.13 meV per atom in nine of ten, but about one magnetic run in fifty ended in another state."}, "notes": ["The moments are spins alone, and a site's is that within a sphere whose radius is about 0.4 of its atom's shortest bond. That holds only a third to three quarters of a 4d or 5d ion's spin.", "A label such as O1 counts that element's sites, in the structure's order."], "caution": "Some of these results are doubtful; see the notes after them.", "values": {"magnetic_order": "antiferromagnetic", "kind_of_order_is_decided_in_this_method": true, "net_moment_μB_per_formula_unit": 0.0, "site_moments_μB": {"Ru": [1.64, -1.64], "O1": [0.08, -0.08], "O2": [0.09, -0.09]}, "list_of_orders": [{"order": "the ground state's order (spins opposed in none of the Ru–Ru pairs at 5.17 Å, all at 5.46 Å and half at 5.62 Å)", "energy_meV_per_magnetic_atom": -33}, {"order": "spins opposed in all of the Ru–Ru pairs at 5.17 Å, none at 5.46 Å and all at 5.62 Å", "energy_meV_per_magnetic_atom": -33}, {"order": "spins opposed in all of the Ru–Ru pairs at 5.17 Å, all at 5.46 Å and half at 5.62 Å", "energy_meV_per_magnetic_atom": -33}, {"order": "spins opposed in none of the Ru–Ru pairs at 5.17 Å, none at 5.46 Å and all at 5.62 Å", "energy_meV_per_magnetic_atom": -31}, {"order": "parallel spins", "energy_meV_per_magnetic_atom": 0}]}, "structure": {"cell": {"a": 5.458, "b": 9.835, "c": 5.158, "beta": 108.98}, "sites": [["Li", "2a", 0, 0, 0], ["Li", "4g", 0, 0.3681, 0], ["Cd", "4h", 0, 0.1713, 0.5], ["Ru", "2d", 0, 0.5, 0.5], ["O", "4i", 0.2757, 0, 0.7316], ["O", "8j", 0.2152, 0.3593, 0.7412]], "relaxed_in": "r²SCAN", "starting_structure": "a calculated one from the Alexandria database"}, "ground_state": {"method": "r²SCAN", "program": "dft", "energy_above_hull_meV_per_atom": 69}, "notes_on_the_results": {"notes": ["By their coarse meshes of k-points, the list's energies can be several meV off.", "Spins are parallel out to 5.16 Å, and opposed in all of the Ru–Ru pairs at 5.46 Å and in half at 5.62 Å. The spins form alternating (110) layers, 4.6 Å apart.", "This is the lowest state found from seven collinear starts. The list's distances and energies, per Ru, are from rougher runs with fewer k-points, on the structure relaxed from parallel spins. With the two compared states relaxed and with the full k-points, this state lies 34 meV per Ru below parallel spins. The list leaves out further states, from −2.5 up.", "By our own fit to the orders' energies, the couplings compete. So a non-collinear order, which this search leaves out, is likely to be lower.", "Without a U, the gap in r²SCAN of a compound with moments on an open d shell can be several times too narrow.", "The ground state leaves out spin–orbit coupling, which is strong on Ru, and can change or remove the moments, and with them the order and any gap."]}}